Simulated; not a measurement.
{"formula": "GaPOSe3", "space_group": "P1", "property": "refractive index and optical absorption", "method": {"name": "r²SCAN by independent particles, moved to HSE06's gap, without excitons, local fields, phonons or spin–orbit coupling", "program": "dft", "known_error": "In our tests on 54 crystals with direct gaps over 1.2 eV, it missed the refractive index measured below the gap by 3% on average, while Abbe numbers were about a quarter too high, and absorption near the edge was often only half the measured."}, "notes": ["Local fields, which are strong in a molecule or a molecular ion, would lower the index most along its bonds, and can halve the birefringence.", "The onsets share the error of HSE06's gap. In our tests on 150 semiconductors to which it gave 1 to 4 eV, HSE06 missed the measured gap by 0.3 eV on average, and was up to about 1 eV too narrow in ionic ones.", "Coordinates of k are in the reciprocal axes of the conventional cell.", "The remaining notes are on the crystal's structure and ground state.", "The gap in r²SCAN is typically 20 to 30% too narrow, by our tests."], "values": {"refractive_index_at_long_wavelengths": 2.33, "electronic_permittivity": 5.42, "refractive_index_at_589_nm": 2.47, "refractive_index_at_589_nm_by_polarisation": {"at 43° from c": 2.25, "at 48° from a": 2.54, "at 38° from b": 2.6}, "birefringence_at_long_wavelengths": 0.288, "birefringence_at_589_nm": 0.346, "abbe_number": 12, "onset_of_direct_absorption_at_1_per_μm_eV": 3.27, "onset_above_band_gap_eV": 0.24, "onset_of_direct_absorption_at_10_per_μm_eV": 3.51, "direct_absorption_at_589_nm_per_μm": 0, "efficiency_of_an_ideal_solar_cell_0.5_μm_thick_by_direct_absorption_percent": 2.4}, "structure": {"cell": {"a": 5.493, "b": 6.012, "c": 5.871, "alpha": 120.26, "beta": 114.47, "gamma": 91.11}, "sites": [["Ga", "1a", 0, 0, 0], ["P", "1a", 0.7765, 0.2342, 0.4752], ["O", "1a", 0.8692, 0.0199, 0.2645], ["Se", "1a", 0.1396, 0.6033, 0.7884], ["Se", "1a", 0.4217, 0.3521, 0.2522], ["Se", "1a", 0.6294, 0.1032, 0.6981]], "relaxed_in": "r²SCAN", "starting_structure": "a calculated one from the Open Quantum Materials Database"}, "ground_state": {"method": "r²SCAN", "program": "dft", "energy_above_hull_meV_per_atom": 96, "magnetic_order": "none"}, "notes_on_the_results": {"notes": ["Every transition is moved up by 0.64 eV, which makes the least direct gap 3.17 eV, as in HSE06. The band gap in HSE06 is 3.03 eV, and without phonons nothing is absorbed between the two.", "The transition across r²SCAN's least direct gap, at a point near k = (0.05, −0.22, 0.58), is weak: its Kane energy 2|p|²/m is 0.10 eV, as a mean over polarisations. The first transition at that point whose mean Kane energy is 1 eV or more lies 1.77 eV higher.", "The polarisations' onsets lie close together: their spread, from where one reaches 1 per μm to where all do, is 0.05 eV.", "Up to 10 eV, the mean ε₂, smoothed by 0.1 eV, has peaks of 7.8 at 6.0 eV and 5.2 at 8.9 eV.", "Sunlight (AM1.5G) offers 1.7 mA/cm² above the band gap of 3.03 eV, of which a film 500 nm thick on a mirror, with no reflection at its front, absorbs 1.0 by direct transitions. With only the radiative loss of a perfect absorber with that gap, a film's efficiency would be 2.4%."]}, "run_times": {"this_property": ["HSE06 single point with band energies (6 atoms, 80 k-points, bands at 10 k-points): 27 s on 16 vCPUs (AMD EPYC).", "r²SCAN single point with independent-particle optics, 2 runs (6 atoms, 5×5×5 k-mesh): 23 s (1 k-point for the optics, 13 empty bands) and 4.3 min (28 empty bands, k·p interpolation between the k-points) on 4 vCPUs (AMD EPYC).", "Together these used 26 vCPU-minutes."]}}